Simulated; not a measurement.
{"formula": "CoRuSi", "space_group": "P4/nmm", "property": "relaxed structure and formation energy", "method": {"name": "r²SCAN", "program": "dft", "known_error": "On magnetic metals in our tests, it missed measured formation enthalpies by 0.08 eV per atom and volumes by 2% on average. Its competing phases and elements may have used any of our builds. Put on one zero, their energies agreed within 0.13 meV per atom in nine of ten, but about one magnetic run in fifty ended in another state."}, "notes": ["A learned potential took the relaxation's first steps, and DFT finished it. No distortion of lower symmetry was looked for, except any that an order of spins or orbitals brings, so the crystal may be unstable against one.", "The hull is built from a list of measured and predicted phases of these elements, in the same method. Most of those were relaxed by a learned potential and then loosely by DFT, which in a few left the potential's cell as it was.", "In our tests the cohesive energies of 22 transition metals missed by 0.4 eV per atom on average, and a compound carries its elements' errors in proportion.", "The states at the Fermi level are averaged over about 0.1 eV.", "The formation energy is relative to ferromagnetic fcc Co (lower in r²SCAN than its usual form), hcp Ru and diamond Si.", "Our list of phases has no other structure of this formula, so none was compared.", "r²SCAN puts the magnetic metals Cr, Fe and Co too low in energy beside many of their compounds, so one that has been made can seem unstable, most of all where that element is among its competing phases. In our tests, the formation energies of CoSb, Co₂P, Zr₂Co, HfCo₂, FeGe, FeSi and Cr₃Si lay about 0.1 to 0.2 eV per atom above measured ones, but those of Pt's alloys with Cr or Fe (CrPt₃, FePt, FePt₃ and Fe₃Pt) lay about as far below.", "The calculation leaves out spin–orbit coupling, which is strong on Ru, and can change or remove the moments, and with them the order and any gap.", "r²SCAN can give a metal moments that are too large, or that the real one lacks, and can choose the wrong order."], "structure": {"origin_choice": 2, "cell": {"a": 3.52, "c": 5.905}, "sites": [["Co", "2a", 0.75, 0.25, 0], ["Ru", "2c", 0.25, 0.25, 0.3416], ["Si", "2c", 0.25, 0.25, 0.7419]], "relaxed_in": "r²SCAN", "before_relaxation": {"source": "a calculated one from the Alexandria database", "space_group": "P4/nmm", "origin_choice": 2, "cell": {"a": 3.553, "c": 5.884}, "sites": [["Co", "2a", 0.75, 0.25, 0], ["Ru", "2c", 0.25, 0.25, 0.3426], ["Si", "2c", 0.25, 0.25, 0.7439]]}}, "values": {"formation_energy_eV_per_atom": -0.325, "energy_above_hull_meV_per_atom": 115, "cohesive_energy_eV_per_atom": 5.56, "band_gap_eV": 0.0, "states_at_fermi_level_per_eV_per_atom": 0.69, "unenhanced_sommerfeld_coefficient_mJ_per_K2_per_mol_of_atoms": 1.64, "density_g_per_cm3": 8.53, "volume_Å3_per_atom": 12.2, "magnetic_order": "antiferromagnetic", "kind_of_order_is_decided_in_this_method": true, "net_moment_μB_per_formula_unit": 0.0, "dimensions_of_bonding": 3, "is_polar": false, "nearest_neighbours_Å": {"Co–Si": 2.33, "Ru–Si": 2.36}, "neighbours": {"Co": "4 Si at 2.33 Å, 4 Co at 2.49 Å and 4 Ru at 2.68 Å [cuboctahedron]", "Ru": "5 Si (1 at 2.36 and 4 at 2.54 Å), 4 Co at 2.68 Å and 4 Ru at 3.11 Å", "Si": "4 Co at 2.33 Å and 5 Ru (1 at 2.36 and 4 at 2.54 Å)"}, "shortest_distances_of_other_pairs_Å": {"Si–Si": 3.52}, "lowest_mixture_of_other_formulas": [{"formula": "RuSi", "space_group": "P2_13", "share_of_atoms": 0.667, "formation_energy_eV_per_atom": -0.66, "structure_is_from": "the Materials Project"}, {"formula": "Co", "share_of_atoms": 0.333}], "energy_above_that_mixture_meV_per_atom": 115}, "run_times": {"relaxation_and_ground_state": ["The learned potential PET-OMat, first guess at the structure, which DFT may not use (6 atoms): 7 s on 4 vCPUs (Intel Xeon).", "r²SCAN single point, 16 runs: from 8 s (6 atoms, 392 k-points, light settings) to 37 s (12 atoms, 196 k-points, spin-polarised, light settings) on 4 vCPUs (Intel Xeon), summing to 5.0 min.", "r²SCAN single point, 6 runs (12 atoms, spin-polarised): from 4 s (250 k-points, light settings) to 14 s (200 k-points, light settings) on 16 vCPUs, summing to 54 s.", "r²SCAN relaxation, 4 runs (spin-polarised): from 6 s (6 atoms, 512 k-points, 7 steps) to 16 s (6 atoms, 1,210 k-points, 5 steps) on 16 vCPUs, summing to 43 s.", "r²SCAN single point with band energies (12 atoms, 588 k-points, bands at 156 k-points, spin-polarised): 9 s on 16 vCPUs (AMD EPYC).", "Together these used 49 vCPU-minutes."]}}